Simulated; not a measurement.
{"material": "amorphous SiO₂/largely crystalline HfO₂ with an oxide layer of 50% Ga and 50% Po", "family": "dipole layers between amorphous silica and largely crystalline hafnia", "design": {"dopant": "Ga", "codopant": "Po", "share": 50}, "added_cations_1e14_per_cm2": {"Ga": 3.63, "Po": 3.63}, "method": "Learned potentials made this structure. NEP89 quenched the two films, and PET-MAD relaxed them, and then, with every mass set to 25 u, melted the middle of the stack at 5000 K, held it at 3200 K for 4.5 ps, cooled it to 1400 K in 9 ps and then to 100 K, and relaxed it. r²SCAN at 500 eV (PAW, Γ point, dipole correction) then relaxed it for up to 12 steps, towards 0.12 eV/Å. Atoms tagged 0 stayed where the potentials put them, and those tagged 2 moved as one body. The undoped stacks' and crystalline oxides' values were calculated beforehand in the DFT code, with the same PAW files. A threshold shift is the vacuum step of a blank, which is the same stack with a layer of HfO₂, less this stack's.", "check_against_measurements": "This method missed its check: for six elements, differences between mean shifts were 0.32 V off, where 0.25 was allowed and predicting no change gives 0.44. That supports a large change's direction, and not its size. The other quantities are unchecked. No measured shift was compared for Ga. No measured shift was compared for Po.", "limits": "There is no silicon channel, gate metal or fixed charge, and the layer was put at the interface by hand. The potentials have no explicit long-range electrostatics. PET-MAD's energies favour large dipoles more than r²SCAN's do, so it probably exaggerates differences between layers. The slab's free faces can set its gap. The melt's height is fixed by an assumed volume for each oxide, which the added thickness mostly repeats.", "note": "This is one small glass. Its step scatters from glass to glass by 0.6 to 1.2 V, depending on the layer, so only the mean of many is a prediction. A state's shares are as the DFT code divides it among the atoms, and another division would give other shares.", "zero_of_the_shifts": "The blank only adds HfO₂ to HfO₂, which should shift nothing, yet its vacuum step lies 0.26 ± 0.05 V from that of the stack with no layer, for an unknown cause. So the zero of these shifts is unsure by about that much, and those from the blank were mostly more negative than the measured ones.", "threshold_shift_of_all_cells_V": {"mean": -0.516, "standard_error": 0.066, "cells": 127, "mean_from_the_stack_with_no_layer": -0.252}, "r2SCAN": {"vacuum_step_hafnia_less_silica_eV": -0.929, "slab_gap_eV": 2.954, "highest_filled_state_shares": {"Si": 0.01, "O": 0.95, "Hf": 0.04, "Po": 0.0, "Ga": 0.0}, "lowest_empty_state_shares": {"Si": 0.02, "O": 0.49, "Hf": 0.03, "Po": 0.44, "Ga": 0.03}, "threshold_shift_V": -0.854, "largest_force_left_eV_per_angstrom": 0.909, "dopants": {"Ga": {"effective_coordination_number": 4.4, "oxygen_bond_angstrom": 1.899, "share_of_its_oxygens_on_Si": 0.35, "share_of_its_oxygens_on_Hf": 0.59}, "Po": {"effective_coordination_number": 3.94, "oxygen_bond_angstrom": 2.109, "share_of_its_oxygens_on_Si": 0.38, "share_of_its_oxygens_on_Hf": 0.56}}, "Si_O_Si_bridges": 39, "oxygens_on_one_Si": 18, "O_O_bonds": 0}, "structure_from_the_learned_potentials": {"cell_angstrom": [10.5, 10.5, 29.0], "elements": "Si Si Si O O Si O Si O O O O O Si O Si O Si O O O Si O O Si O O O O O Si Si Si O Si Si O Si O O O O Si O Si O O O O O Si Si O O O Si Si O O O Si O O Si O O O O O O O O O O Hf O Hf Hf Hf O O Hf O O O O O O Hf Hf O Hf Hf O O Hf Hf O O Hf Hf Hf O O O Hf O Hf O Hf Hf O O O O O Hf O O Hf O O O O O O O O O O Hf O O O O O Hf O O Hf O O O Hf O O Po Ga O O O Po Po O O O O Ga Po O Ga O O O Ga O", "tags": "0111111110000101010111011111001000110011111001111100000000010000100101112111222211211221122121221212212121112212111211221111212112112221212222211111111111111111111111", "positions_angstrom": [[6.223, 4.49, 6.447], [6.378, 4.625, 9.456], [8.062, 6.243, 11.303], [3.47, 5.948, 11.466], [9.176, 6.954, 17.961], [0.603, 5.704, 10.608], [0.892, 5.118, 9.133], [0.704, 4.2, 19.156], [0.543, 9.319, 16.616], [4.187, 0.811, 5.796], [7.568, 8.087, 5.898], [6.368, 3.982, 7.975], [7.666, 4.291, 5.699], [6.397, 8.639, 11.635], [9.73, 7.758, 7.379], [4.132, 1.786, 11.634], [4.166, 2.169, 7.991], [6.449, 0.56, 13.319], [9.373, 4.705, 7.634], [8.025, 0.649, 12.861], [6.308, 0.916, 14.89], [9.208, 1.527, 13.572], [4.89, 8.663, 6.252], [0.341, 3.601, 14.855], [0.582, 8.27, 15.427], [4.993, 5.502, 9.489], [9.648, 5.957, 11.221], [6.586, 9.635, 10.4], [3.679, 10.112, 8.09], [10.27, 10.38, 7.107], [6.931, 9.484, 8.846], [9.988, 9.17, 8.121], [6.169, 7.696, 6.707], [6.127, 0.39, 8.272], [4.298, 6.703, 10.276], [2.928, 4.481, 11.824], [9.416, 6.224, 5.35], [9.2, 7.764, 5.845], [9.597, 3.41, 9.988], [2.964, 4.18, 13.407], [1.58, 1.408, 15.668], [0.875, 9.068, 13.988], [1.959, 8.406, 9.896], [8.571, 9.499, 8.798], [10.389, 3.931, 8.646], [8.813, 1.537, 17.763], [6.036, 9.534, 12.917], [7.482, 5.798, 9.852], [3.299, 7.602, 9.353], [3.814, 3.328, 11.113], [9.216, 4.729, 6.003], [3.746, 9.859, 6.47], [6.428, 7.874, 8.331], [5.076, 3.48, 5.842], [2.205, 9.547, 5.929], [0.645, 10.102, 5.774], [0.906, 2.618, 6.104], [0.977, 9.071, 8.741], [0.717, 1.18, 5.302], [6.671, 3.407, 10.476], [3.995, 2.358, 6.37], [5.842, 6.102, 6.409], [2.51, 2.918, 5.978], [4.596, 0.791, 8.753], [4.332, 0.886, 10.315], [0.59, 2.769, 7.724], [10.373, 3.712, 5.428], [2.391, 9.309, 11.2], [10.183, 8.895, 5.079], [7.746, 7.746, 11.783], [5.52, 1.653, 12.513], [1.127, 7.221, 10.647], [9.78, 4.479, 22.099], [4.509, 5.878, 14.891], [6.301, 6.858, 19.775], [8.684, 3.056, 13.122], [1.031, 0.344, 22.392], [6.28, 8.252, 23.489], [2.776, 3.006, 23.491], [6.28, 9.726, 22.1], [4.614, 0.461, 20.194], [9.797, 1.254, 19.671], [6.279, 1.754, 21.907], [9.827, 9.542, 19.238], [4.293, 8.055, 19.811], [4.528, 1.709, 23.864], [1.03, 1.714, 23.864], [6.051, 0.725, 17.922], [1.749, 2.401, 13.886], [9.78, 3.008, 23.492], [2.781, 9.729, 22.106], [9.818, 7.534, 19.647], [6.277, 3.005, 23.491], [1.322, 4.61, 11.589], [1.03, 6.962, 23.865], [9.783, 8.257, 23.493], [10.369, 2.441, 16.67], [2.78, 1.756, 21.906], [6.055, 5.839, 18.063], [4.53, 0.342, 22.391], [4.527, 5.591, 22.385], [6.257, 1.836, 19.712], [6.283, 7.003, 21.902], [4.538, 5.566, 20.212], [8.026, 1.71, 23.863], [7.564, 0.549, 16.481], [6.754, 8.618, 19.107], [2.817, 1.7, 19.656], [8.031, 6.96, 23.858], [1.029, 5.596, 22.389], [5.042, 9.513, 18.693], [1.026, 4.156, 23.918], [4.546, 8.735, 16.949], [3.627, 2.594, 15.025], [2.904, 10.438, 18.284], [4.528, 4.151, 23.913], [3.693, 7.21, 16.078], [1.38, 8.081, 19.164], [9.786, 1.759, 21.908], [2.78, 8.255, 23.491], [7.917, 0.809, 20.303], [3.587, 2.403, 17.742], [3.336, 6.001, 17.832], [2.216, 3.662, 19.461], [8.028, 4.152, 23.914], [0.802, 5.703, 19.971], [9.782, 9.729, 22.105], [8.117, 6.227, 20.295], [8.553, 3.725, 16.152], [6.279, 4.476, 22.099], [2.803, 6.777, 19.648], [4.552, 2.925, 20.008], [4.531, 6.958, 23.858], [2.778, 7.006, 21.905], [9.79, 7.008, 21.906], [1.174, 0.597, 20.364], [8.028, 5.591, 22.387], [0.796, 1.35, 18.134], [2.777, 4.479, 22.103], [8.03, 0.341, 22.392], [4.532, 9.399, 23.916], [8.028, 9.401, 23.917], [1.032, 9.405, 23.921], [4.583, 4.269, 18.493], [7.616, 5.143, 12.397], [1.79, 7.184, 15.579], [3.503, 0.936, 16.367], [1.027, 9.797, 18.334], [3.732, 8.626, 14.362], [7.566, 5.978, 15.741], [0.208, 1.422, 13.049], [2.38, 8.116, 13.005], [5.021, 3.994, 14.462], [6.624, 3.488, 18.644], [9.745, 7.362, 15.172], [5.533, 3.842, 16.431], [2.907, 1.403, 12.578], [8.281, 3.551, 11.334], [9.13, 4.93, 14.55], [0.451, 4.166, 17.56], [7.15, 4.629, 17.104], [9.128, 1.29, 15.186], [7.736, 9.184, 16.348], [5.208, 7.633, 11.231], [8.386, 7.527, 16.442], [10.075, 3.236, 19.769]]}, "structure_after_r2SCAN": {"cell_angstrom": [10.5, 10.5, 29.0], "elements": "Si Si Si O O Si O Si O O O O O Si O Si O Si O O O Si O O Si O O O O O Si Si Si O Si Si O Si O O O O Si O Si O O O O O Si Si O O O Si Si O O O Si O O Si O O O O O O O O O O Hf O Hf Hf Hf O O Hf O O O O O O Hf Hf O Hf Hf O O Hf Hf O O Hf Hf Hf O O O Hf O Hf O Hf Hf O O O O O Hf O O Hf O O O O O O O O O O Hf O O O O O Hf O O Hf O O O Hf O O Po Ga O O O Po Po O O O O Ga Po O Ga O O O Ga O", "tags": "0111111110000101010111011111001000110011111001111100000000010000100101112111222211211221122121221212212121112212111211221111212112112221212222211111111111111111111111", "positions_angstrom": [[6.223, 4.49, 6.447], [6.27, 4.562, 9.469], [8.012, 6.171, 11.288], [3.398, 5.827, 11.515], [9.155, 6.423, 17.844], [0.576, 5.737, 10.601], [0.909, 5.1, 9.151], [0.711, 3.677, 19.084], [0.613, 8.69, 16.444], [4.187, 0.811, 5.796], [7.568, 8.087, 5.898], [6.368, 3.982, 7.975], [7.666, 4.291, 5.699], [6.29, 8.514, 11.593], [9.73, 7.758, 7.379], [4.057, 1.694, 11.632], [4.166, 2.169, 7.991], [6.31, 0.362, 13.291], [9.373, 4.705, 7.634], [7.883, 0.317, 12.825], [6.199, 0.627, 14.878], [9.097, 1.218, 13.469], [4.89, 8.663, 6.252], [0.269, 3.253, 14.82], [0.586, 7.745, 15.175], [4.842, 5.367, 9.469], [9.58, 6.1, 10.993], [6.573, 9.54, 10.403], [3.679, 10.112, 8.09], [10.27, 10.38, 7.107], [6.927, 9.474, 8.842], [9.988, 9.17, 8.121], [6.169, 7.696, 6.707], [6.127, 0.39, 8.272], [4.17, 6.573, 10.274], [2.778, 4.394, 11.891], [9.416, 6.224, 5.35], [9.2, 7.764, 5.845], [9.566, 3.391, 9.964], [2.795, 3.997, 13.453], [1.525, 0.999, 15.548], [0.629, 8.521, 13.701], [1.941, 8.41, 9.908], [8.571, 9.499, 8.798], [10.389, 3.931, 8.646], [8.75, 1.072, 17.676], [5.764, 9.384, 12.849], [7.302, 5.771, 9.886], [3.232, 7.532, 9.352], [3.681, 3.24, 11.177], [9.216, 4.729, 6.003], [3.746, 9.859, 6.47], [6.428, 7.874, 8.331], [5.076, 3.48, 5.842], [2.205, 9.547, 5.929], [0.645, 10.102, 5.774], [0.906, 2.618, 6.104], [0.977, 9.071, 8.741], [0.717, 1.18, 5.302], [6.582, 3.328, 10.468], [3.995, 2.358, 6.37], [5.842, 6.102, 6.409], [2.51, 2.918, 5.978], [4.596, 0.791, 8.753], [4.344, 0.848, 10.309], [0.59, 2.769, 7.724], [10.373, 3.712, 5.428], [2.353, 9.391, 11.142], [10.183, 8.895, 5.079], [7.6, 7.616, 11.88], [5.432, 1.544, 12.548], [1.187, 7.218, 10.732], [9.761, 3.934, 21.998], [4.533, 5.649, 14.838], [6.266, 6.375, 19.689], [8.571, 2.734, 13.015], [1.012, -0.2, 22.291], [6.261, 7.708, 23.388], [2.757, 2.461, 23.391], [6.261, 9.182, 21.999], [4.599, -0.082, 20.064], [9.774, 0.694, 19.572], [6.261, 1.209, 21.806], [9.818, 8.98, 19.11], [4.268, 7.557, 19.684], [4.509, 1.165, 23.764], [1.011, 1.17, 23.764], [6.028, 0.208, 17.818], [1.658, 2.114, 13.871], [9.761, 2.463, 23.391], [2.762, 9.184, 22.005], [9.8, 6.979, 19.544], [6.258, 2.46, 23.39], [1.182, 4.621, 11.641], [1.011, 6.418, 23.764], [9.764, 7.712, 23.392], [10.312, 2.011, 16.612], [2.761, 1.212, 21.805], [5.98, 5.361, 17.997], [4.511, -0.202, 22.29], [4.509, 5.046, 22.284], [6.244, 1.303, 19.631], [6.264, 6.458, 21.802], [4.488, 5.053, 20.115], [8.007, 1.165, 23.762], [7.53, 0.126, 16.391], [6.724, 8.094, 18.92], [2.827, 1.157, 19.564], [8.012, 6.415, 23.757], [1.01, 5.051, 22.288], [5.013, 8.997, 18.522], [1.007, 3.612, 23.817], [4.585, 8.197, 16.769], [3.546, 2.285, 14.953], [2.898, 9.926, 18.081], [4.51, 3.606, 23.812], [3.582, 6.654, 16.178], [1.395, 7.556, 19.017], [9.767, 1.214, 21.807], [2.762, 7.71, 23.39], [7.9, 0.268, 20.193], [3.56, 1.94, 17.672], [3.24, 5.48, 17.742], [2.202, 3.125, 19.43], [8.009, 3.607, 23.813], [0.775, 5.181, 19.882], [9.763, 9.184, 22.004], [8.093, 5.742, 20.174], [8.547, 3.375, 16.178], [6.26, 3.932, 21.998], [2.779, 6.289, 19.641], [4.549, 2.392, 19.963], [4.512, 6.413, 23.757], [2.76, 6.461, 21.804], [9.772, 6.464, 21.805], [1.167, 0.079, 20.237], [8.01, 5.046, 22.286], [0.703, 0.748, 17.959], [2.758, 3.934, 22.002], [8.011, -0.204, 22.291], [4.513, 8.855, 23.815], [8.01, 8.856, 23.816], [1.013, 8.86, 23.821], [4.539, 3.709, 18.446], [7.768, 4.979, 12.354], [1.91, 6.788, 15.101], [3.461, 0.497, 16.21], [1.001, 9.26, 18.167], [3.26, 9.19, 14.573], [7.498, 5.578, 15.661], [0.108, 1.109, 12.976], [2.514, 8.334, 13.005], [4.908, 3.704, 14.426], [6.558, 2.977, 18.542], [9.778, 6.753, 15.121], [5.477, 3.456, 16.324], [2.826, 1.201, 12.506], [8.231, 3.409, 11.278], [9.088, 4.589, 14.541], [0.518, 3.694, 17.479], [7.094, 4.201, 17.059], [9.033, 0.973, 15.087], [7.802, 8.774, 16.134], [5.108, 7.518, 11.178], [8.366, 7.105, 16.378], [10.065, 2.683, 19.612]]}, "run_times": ["melt and quench of 2 cells with the learned potential PET-MAD, 64 runs (166 atoms): 2,006 to 6,921 s each on 4 vCPUs (AMD EPYC, Intel Xeon).", "r²SCAN relaxation, 128 runs (166 atoms): 451 to 1,874 s each on 16 vCPUs (AMD EPYC, Intel Xeon).", "HSE06 single point, 4 runs (166 atoms): 658 to 1,834 s each on 16 vCPUs (AMD EPYC, Intel Xeon)."]}